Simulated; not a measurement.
{"formula": "Na3SbS4", "space_group": "P-42_1c", "property": "infrared spectrum", "method": {"name": "r²SCAN, from the harmonic vibrations at Γ and the Born charges", "program": "dft", "known_error": "In our tests of r²SCAN on 200 measured infrared and Raman lines of 41 crystals, half of the frequencies were within 1.6% and nine in ten within 7%, soft ones worst, but no intensity was compared with a measurement."}, "notes": ["By symmetry, the optical modes are 4A1 + 6B1, seen in Raman spectra alone; 5B2 + 13E, seen in both Raman and infrared spectra; and 4A2, seen in neither.", "Only a few kinds of bond are examined in naming a mode's motion, so it may also stretch others.", "The lines are at their harmonic, transverse frequencies. Stability away from Γ wasn't calculated. Intensities are areas, averaged over directions and for a mole of the formula as it's written. A relative one has the largest as 100, and is null where symmetry forbids the line. Brackets give the direction of the field that is absorbed. Only the main shares of the kinetic energy are given.", "The values leave out spin–orbit coupling.", "The remaining notes are on the crystal's structure and ground state.", "The gap in r²SCAN is typically 20 to 30% too narrow, by our tests."], "values": {"infrared_active_lines": 18, "strongest_line_cm-1": 196, "its_intensity_km_per_mol": 590, "total_intensity_km_per_mol": 1866, "highest_polar_longitudinal_frequency_cm-1": 402, "lines": [{"frequency_cm-1": 27, "symmetry": "E (⊥ c)", "relative_intensity": 0, "raman_active": true, "kinetic_energy": "Na 58%, S 38%"}, {"frequency_cm-1": 58, "symmetry": "E (⊥ c)", "relative_intensity": 23, "raman_active": true, "kinetic_energy": "Na 84%"}, {"frequency_cm-1": 72, "symmetry": "A1", "relative_intensity": null, "raman_active": true, "kinetic_energy": "Na 90%"}, {"frequency_cm-1": 74, "symmetry": "B2 (∥ c)", "relative_intensity": 10, "raman_active": true, "kinetic_energy": "Na 84%"}, {"frequency_cm-1": 77, "symmetry": "E (⊥ c)", "relative_intensity": 3, "raman_active": true, "kinetic_energy": "Sb 47%, S 38%", "motion": "shifts SbS₄ groups"}, {"frequency_cm-1": 77, "symmetry": "B1", "relative_intensity": null, "raman_active": true, "kinetic_energy": "Sb 57%, S 26%, Na 18%", "motion": "shifts SbS₄ groups"}, {"frequency_cm-1": 93, "symmetry": "E (⊥ c)", "relative_intensity": 7, "raman_active": true, "kinetic_energy": "S 56%, Na 42%", "motion": "turns SbS₄ groups"}, {"frequency_cm-1": 113, "symmetry": "E (⊥ c)", "relative_intensity": 0, "raman_active": true, "kinetic_energy": "S 81%", "motion": "turns SbS₄ groups"}, {"frequency_cm-1": 116, "symmetry": "A1", "relative_intensity": null, "raman_active": true, "kinetic_energy": "S 92%", "motion": "turns SbS₄ groups"}, {"frequency_cm-1": 123, "symmetry": "A2", "relative_intensity": null, "raman_active": false, "kinetic_energy": "S 56%, Na 44%"}, {"frequency_cm-1": 129, "symmetry": "E (⊥ c)", "relative_intensity": 0, "raman_active": true, "kinetic_energy": "Na 84%"}, {"frequency_cm-1": 134, "symmetry": "B1", "relative_intensity": null, "raman_active": true, "kinetic_energy": "Na 89%"}, {"frequency_cm-1": 137, "symmetry": "B2 (∥ c)", "relative_intensity": 21, "raman_active": true, "kinetic_energy": "Na 89%"}, {"frequency_cm-1": 141, "symmetry": "E (⊥ c)", "relative_intensity": 0, "raman_active": true, "kinetic_energy": "Na 91%"}, {"frequency_cm-1": 142, "symmetry": "B1", "relative_intensity": null, "raman_active": true, "kinetic_energy": "Na 65%, S 35%"}, {"frequency_cm-1": 142, "symmetry": "A2", "relative_intensity": null, "raman_active": false, "kinetic_energy": "S 56%, Na 44%"}, {"frequency_cm-1": 154, "symmetry": "A1", "relative_intensity": null, "raman_active": true, "kinetic_energy": "S 99%", "motion": "bends SbS₄ groups"}, {"frequency_cm-1": 159, "symmetry": "E (⊥ c)", "relative_intensity": 0, "raman_active": true, "kinetic_energy": "Na 49%, S 29%, Sb 22%"}, {"frequency_cm-1": 162, "symmetry": "B2 (∥ c)", "relative_intensity": 25, "raman_active": true, "kinetic_energy": "S 76%, Sb 24%", "motion": "bends SbS₄ groups"}, {"frequency_cm-1": 176, "symmetry": "B1", "relative_intensity": null, "raman_active": true, "kinetic_energy": "S 89%", "motion": "bends SbS₄ groups"}, {"frequency_cm-1": 177, "symmetry": "E (⊥ c)", "relative_intensity": 6, "raman_active": true, "kinetic_energy": "Na 85%"}, {"frequency_cm-1": 180, "symmetry": "A2", "relative_intensity": null, "raman_active": false, "kinetic_energy": "S 88%", "motion": "bends SbS₄ groups"}, {"frequency_cm-1": 191, "symmetry": "B1", "relative_intensity": null, "raman_active": true, "kinetic_energy": "S 74%, Na 19%", "motion": "bends SbS₄ groups"}, {"frequency_cm-1": 196, "symmetry": "B2 (∥ c)", "relative_intensity": 11, "raman_active": true, "kinetic_energy": "S 94%", "motion": "bends SbS₄ groups"}, {"frequency_cm-1": 196, "symmetry": "E (⊥ c)", "relative_intensity": 100, "raman_active": true, "kinetic_energy": "S 59%, Na 35%"}, {"frequency_cm-1": 212, "symmetry": "E (⊥ c)", "relative_intensity": 0, "raman_active": true, "kinetic_energy": "S 70%, Na 25%", "motion": "bends SbS₄ groups"}, {"frequency_cm-1": 363, "symmetry": "A1", "relative_intensity": null, "raman_active": true, "kinetic_energy": "S 100%", "motion": "stretches Sb–S symmetrically"}, {"frequency_cm-1": 366, "symmetry": "A2", "relative_intensity": null, "raman_active": false, "kinetic_energy": "S 100%", "motion": "stretches Sb–S symmetrically"}, {"frequency_cm-1": 379, "symmetry": "B2 (∥ c)", "relative_intensity": 38, "raman_active": true, "kinetic_energy": "S 78%, Sb 22%", "motion": "stretches Sb–S antisymmetrically"}, {"frequency_cm-1": 380, "symmetry": "E (⊥ c)", "relative_intensity": 74, "raman_active": true, "kinetic_energy": "S 78%, Sb 22%", "motion": "stretches Sb–S antisymmetrically"}, {"frequency_cm-1": 391, "symmetry": "B1", "relative_intensity": null, "raman_active": true, "kinetic_energy": "S 73%, Sb 25%", "motion": "stretches Sb–S antisymmetrically"}, {"frequency_cm-1": 392, "symmetry": "E (⊥ c)", "relative_intensity": 0, "raman_active": true, "kinetic_energy": "S 72%, Sb 26%", "motion": "stretches Sb–S antisymmetrically"}]}, "structure": {"cell": {"a": 7.133, "c": 7.34}, "sites": [["Na", "2a", 0, 0, 0], ["Na", "4d", 0, 0.5, 0.0783], ["Sb", "2b", 0, 0, 0.5], ["S", "8e", 0.1702, 0.2104, 0.3191]], "relaxed_in": "r²SCAN", "starting_structure": "a measured one from the Crystallography Open Database"}, "ground_state": {"method": "r²SCAN", "program": "dft", "energy_above_hull_meV_per_atom": 0, "magnetic_order": "none"}, "notes_on_the_results": {"notes": ["The Born charges, as means over directions and each element's atoms, are 1.21 for Na, 3.07 for Sb and −1.68 for S. A line's dipole needn't follow from the mean Born charges, since their principal values run from −2.17 to −1.41 for S."]}, "run_times": {"this_property": ["r²SCAN DFPT Γ-point phonons, permittivity and Born charges with their ground state (16 atoms, 48 k-points, further k-points of its own for the field's response): 31 s on 16 vCPUs (AMD EPYC)."]}}